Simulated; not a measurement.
{"formula": "La8PdGe5", "space_group": "I-4", "property": "Bader charges", "method": {"name": "r²SCAN, with Bader's analysis of the density", "program": "our DFT code", "known_error": "In our tests on over 100 crystals, our DFT code's and VASP's mean charges of an element differed by 0.01 e in the median, and by about 0.3 e at most, in perchlorates, where our DFT code's match a calculation with all the electrons."}, "notes": ["A Bader charge is not an oxidation state: in a salt it's usually smaller, and in an alloy it also counts how the atoms share the space.", "Our own script averages the atoms' charges, and gives any maximum of the density on a bond between two like atoms of a non-metal or metalloid to those atoms.", "Electrons between the atoms, as in an electride, count as an atom's unless the density has a maximum there."], "structure": {"cell": {"a": 9.271, "c": 9.539}, "sites": [["La", "8g", 0.0652, 0.3095, 0.9419], ["La", "8g", 0.07, 0.185, 0.3165], ["Pd", "2a", 0, 0, 0], ["Ge", "2c", 0, 0.5, 0.25], ["Ge", "8g", 0.1224, 0.2513, 0.6262]], "relaxed_in": "r²SCAN", "starting_structure": "a calculated one from the Alexandria database"}, "values": {"mean_charges_e": {"La": 1.38, "Pd": -1.66, "Ge": -1.87}, "mean_basin_volumes_Å3": {"La": 25.0, "Pd": 33.6, "Ge": 35.3}}, "ground_state": {"method": "r²SCAN", "program": "our DFT code", "energy_above_hull_meV_per_atom": 31, "magnetic_order": "none"}, "run_times": {"this_property": ["Our DFT code, r²SCAN single point with Bader charges (14 atoms, 6×6×6 k-mesh): 28 s on 16 vCPUs (AMD EPYC)."]}}